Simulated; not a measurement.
{"formula": "Sc3Fe2Si3", "space_group": "Cmcm", "property": "relaxed structure and formation energy", "method": {"name": "r²SCAN", "program": "dft", "known_error": "On magnetic metals in our tests, it missed measured formation enthalpies by 0.08 eV per atom and volumes by 2% on average."}, "notes": ["A learned potential took the relaxation's first steps, and DFT finished it. No distortion of lower symmetry was looked for, except any that an order of spins or orbitals brings, so the crystal may be unstable against one.", "The hull is built from a list of measured and predicted phases of these elements, in the same method. Most of those were relaxed by a learned potential and then loosely by DFT, which in a few left the potential's cell as it was.", "In our tests the cohesive energies of 22 transition metals missed by 0.4 eV per atom on average, and a compound carries its elements' errors in proportion.", "The states at the Fermi level are averaged over about 0.1 eV.", "A label such as Sc1 counts that element's sites, in the structure's order.", "The formation energy is relative to hcp Sc (ferromagnetic in r²SCAN, unlike the real metal; the moments lower it by about 40 meV per atom), ferromagnetic bcc Fe and diamond Si.", "Our list of phases has no other structure of this formula, so none was compared.", "r²SCAN puts the magnetic metals Cr, Fe and Co too low in energy beside many of their compounds, so one that has been made can seem unstable, most of all where that element is among its competing phases. In our tests, the formation energies of CoSb, Co₂P, Zr₂Co, HfCo₂, FeGe, FeSi and Cr₃Si lay about 0.1 to 0.2 eV per atom above measured ones, but those of Pt's alloys with Cr or Fe (CrPt₃, FePt, FePt₃ and Fe₃Pt) lay about as far below.", "A non-collinear magnetic order, of which none was calculated, may be lower.", "r²SCAN can give a metal moments that are too large, or that the real one lacks, and can choose the wrong order."], "structure": {"cell": {"a": 3.964, "b": 9.934, "c": 13.013}, "sites": [["Sc", "4c", 0, 0.1347, 0.25], ["Sc", "8f", 0, 0.417, 0.1129], ["Fe", "8f", 0, 0.2849, 0.583], ["Si", "4c", 0, 0.8297, 0.25], ["Si", "8f", 0, 0.1137, 0.0403]], "relaxed_in": "r²SCAN", "before_relaxation": {"source": "a calculated one from the Materials Project", "space_group": "Cmcm", "cell": {"a": 3.938, "b": 9.881, "c": 12.848}, "sites": [["Sc", "4c", 0, 0.1371, 0.25], ["Sc", "8f", 0, 0.4176, 0.112], ["Fe", "8f", 0, 0.286, 0.5816], ["Si", "4c", 0, 0.8269, 0.25], ["Si", "8f", 0, 0.1181, 0.0404]]}}, "values": {"formation_energy_eV_per_atom": -0.675, "energy_above_hull_meV_per_atom": 4, "cohesive_energy_eV_per_atom": 5.1, "band_gap_eV": 0.0, "states_at_fermi_level_per_eV_per_atom": 0.35, "unenhanced_sommerfeld_coefficient_mJ_per_K2_per_mol_of_atoms": 0.83, "density_g_per_cm3": 4.29, "volume_Å3_per_atom": 16.01, "magnetic_order": "antiferromagnetic", "kind_of_order_is_decided_in_this_method": true, "net_moment_μB_per_formula_unit": 0.0, "dimensions_of_bonding": 3, "is_polar": false, "nearest_neighbours_Å": {"Fe–Si": 2.29, "Sc–Si": 2.74}, "neighbours": {"Sc1": "5 Si (2 at 2.74, 2 at 2.77 and 1 at 3.03 Å), 4 Fe at 3.05 Å and 6 Sc (2 at 3.32 and 4 at 3.43 Å)", "Sc2": "7 Si at 2.80 to 3.16 Å, 4 Fe (2 at 2.85, 1 at 2.87 and 1 at 2.99 Å) and 5 Sc at 3.32 to 3.57 Å", "Fe": "4 Si (2 at 2.29, 1 at 2.34 and 1 at 2.45 Å), 6 Sc at 2.85 to 3.05 Å and 2 Fe at 3.01 Å", "Si1": "2 Fe at 2.45 Å (125° apart) and 7 Sc (2 at 2.77, 4 at 2.80 and 1 at 3.03 Å)", "Si2": "3 Fe (2 at 2.29 and 1 at 2.34 Å), 1 Si at 2.49 Å and 5 Sc (1 at 2.74, 2 at 2.83 and 2 at 2.94 Å)"}, "lowest_mixture_of_other_formulas": [{"formula": "Sc2FeSi2", "space_group": "C2/m", "share_of_atoms": 0.625, "formation_energy_eV_per_atom": -0.722, "structure_is_from": "the Materials Project"}, {"formula": "ScFeSi", "space_group": "Pnma", "share_of_atoms": 0.375, "formation_energy_eV_per_atom": -0.607, "structure_is_from": "the Materials Project"}], "energy_above_that_mixture_meV_per_atom": 4}, "notes_on_the_results": {"notes": ["The relaxed crystal is itself among the listed phases, one from the Materials Project, and the Materials Project or the COD lists a sample in its space group."]}, "run_times": {"relaxation_and_ground_state": ["r²SCAN single point, 2 runs (16 atoms): 10 s (160 k-points, light settings) and 39 s (40 k-points, spin-polarised) on 4 vCPUs (AMD EPYC).", "r²SCAN single point, 23 runs (spin-polarised): from 21 s (16 atoms, 160 k-points, light settings) to 5.8 min (32 atoms, 80 k-points, light settings) on 16 vCPUs, summing to 29 min.", "r²SCAN relaxation, 6 runs: from 58 s (16 atoms, 160 k-points, 7 steps) to 4.7 min (32 atoms, 80 k-points, spin-polarised, 7 steps) on 16 vCPUs, summing to 21 min.", "r²SCAN single point with band energies (16 atoms, 480 k-points, bands at 198 k-points, spin-polarised): 4.0 min on 16 vCPUs (AMD EPYC).", "Together these used 15 vCPU-hours."]}}